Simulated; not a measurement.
{"formula": "Ag4TiS5", "space_group": "I4", "property": "relaxed structure and formation energy", "method": {"name": "r²SCAN", "program": "dft", "known_error": "On compounds other than oxides and halides in our tests, it missed measured formation enthalpies by 0.06 eV per atom and volumes by 1.6% on average. Its competing phases and elements may have used any of our builds. Put on one zero, their energies agreed within 0.13 meV per atom in nine of ten, but about one magnetic run in fifty ended in another state."}, "notes": ["A learned potential took the relaxation's first steps, and DFT finished it. No distortion of lower symmetry was looked for, except any that an order of spins or orbitals brings, so the crystal may be unstable against one.", "The hull is built from a list of measured and predicted phases of these elements, in the same method. Most of those were relaxed by a learned potential and then loosely by DFT, which in a few left the potential's cell as it was.", "In our tests the cohesive energies of 22 transition metals missed by 0.4 eV per atom on average, and a compound carries its elements' errors in proportion.", "A label such as S1 counts that element's sites, in the structure's order.", "The formation energy is relative to fcc Ag, ω-Ti (lower in r²SCAN than its usual form) and orthorhombic S₈.", "Our list of phases has no other structure of this formula, so none was compared.", "r²SCAN puts Cu's and Ag's filled d levels too high, so such a compound's gap is typically 0.6 to 1.1 eV too narrow, and can close."], "caution": "Some of these results are doubtful; see the notes after them.", "structure": {"cell": {"a": 7.842, "c": 6.465}, "sites": [["Ag", "8c", 0.0965, 0.3039, 0], ["Ti", "2a", 0, 0, 0.4742], ["S", "2a", 0, 0, 0.1222], ["S", "8c", 0.0916, 0.2743, 0.5913]], "relaxed_in": "r²SCAN", "before_relaxation": {"source": "a calculated one from the Alexandria database", "space_group": "I4", "cell": {"a": 7.835, "c": 6.613}, "sites": [["Ag", "8c", 0.0962, 0.3034, 0], ["Ti", "2a", 0, 0, 0.4808], ["S", "2a", 0, 0, 0.1351], ["S", "8c", 0.0913, 0.2734, 0.6023]]}}, "values": {"formation_energy_eV_per_atom": -0.453, "energy_above_hull_meV_per_atom": 75, "cohesive_energy_eV_per_atom": 3.55, "band_gap_eV": 0.19, "gap_is_direct": false, "least_direct_gap_eV": 0.31, "density_g_per_cm3": 5.34, "volume_Å3_per_atom": 19.88, "magnetic_order": "none", "dimensions_of_bonding": 3, "is_polar": true, "nearest_neighbours_Å": {"Ti–S": 2.28, "Ag–S": 2.54}, "neighbours": {"Ag": "5 S at 2.54 to 2.72 Å [AgS₅ square pyramid]", "Ti": "5 S (1 at 2.28 and 4 at 2.39 Å) [TiS₅ square pyramid]", "S1": "1 Ti at 2.28 Å and 4 Ag at 2.62 Å", "S2": "1 Ti at 2.39 Å and 4 Ag at 2.54 to 2.72 Å"}, "shortest_distances_of_other_pairs_Å": {"Ag–Ag": 3.43, "Ag–Ti": 3.52}, "lowest_mixture_of_other_formulas": [{"formula": "Ag2S", "space_group": "Cmcm", "share_of_atoms": 0.5, "formation_energy_eV_per_atom": -0.125, "structure_is_from": "the Materials Project"}, {"formula": "TiS2", "space_group": "P-3m1", "share_of_atoms": 0.3, "formation_energy_eV_per_atom": -1.498, "structure_is_from": "the Materials Project"}, {"formula": "AgS2", "space_group": "Pa-3", "share_of_atoms": 0.2, "formation_energy_eV_per_atom": -0.08, "structure_is_by_analogy": true}], "energy_above_that_mixture_meV_per_atom": 75}, "notes_on_the_results": {"notes": ["With a gap as narrow as this crystal's, r²SCAN can put the wrong valley lowest, as it does in Ge.", "Through its 5 S, Ag shares edges with 3 Ag and 1 Ti, and corners with 9 Ag (Ag–S–Ag 97 to 152°) and 3 Ti. Through its 5 S, Ti shares edges with 4 Ag, and corners with 12 Ag.", "No moments survive from a start with parallel spins.", "The band gap is indirect, from a point near k = (0, 0, 0.53) to Γ. The least direct gap lies at a point near k = (0, 0, 0.51). Here k is in the reciprocal axes of the conventional cell."]}, "run_times": {"relaxation_and_ground_state": ["The learned potential PET-MAD, first guess at the structure, which DFT may not use (10 atoms): 15 s on 4 vCPUs (AMD EPYC).", "r²SCAN single point, 5 runs (10 atoms): from 9 s (4×4×4 k-mesh, light settings) to 21 s (6×6×6 k-mesh) on 4 vCPUs, summing to 70 s.", "r²SCAN relaxation (10 atoms, 96 k-points, 6 steps): 27 s on 4 vCPUs (AMD EPYC).", "r²SCAN single point with band energies (10 atoms, 108 k-points, bands at 131 k-points): 12 s on 16 vCPUs (AMD EPYC).", "r²SCAN single point with band energies, 2 runs (10 atoms, 108 k-points): 26 s (bands at 67 k-points) and 28 s (bands at 66 k-points) on 4 vCPUs.", "Together these used 14 vCPU-minutes."]}}